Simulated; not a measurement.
{"formula": "Na3AsS3", "space_group": "P2_13", "property": "point defect", "of": {"defect": "Se on As's site"}, "method": {"name": "r²SCAN supercell at one k-point, searched from several starting structures in PBEsol, corrected for its size, and set against HSE06's band edges", "program": "VASP 6.6.1, with our DFT code for the band edges and the permittivity, and pydefect 0.10.1 for the correction", "known_error": "Twenty donors' levels were 0.15 eV from measured ones on average, but the seven deeper than 0.1 eV were 0.4 off and the worst 1.4, and localised holes were up to 0.8 eV too deep; formation energies were 0.5 eV off for Schottky and Frenkel pairs, nearly all in halides, and a like calculation of neutral oxygen vacancies was 0.8 eV off."}, "notes": ["The remaining notes are on the crystal's structure and ground state.", "The gap in r²SCAN is typically 20 to 30% too narrow, by our tests."], "caution": "Some of these results are doubtful; see the notes after them.", "values": {"host_band_gap_eV": 3.43, "stable_charges": [1, 0, -1], "further_charges_may_be_stable": true, "transition_levels": [{"charges": "+1/0", "above_valence_band_eV": null, "below_conduction_band_eV": null}, {"charges": "0/-1", "above_valence_band_eV": 1.84, "below_conduction_band_eV": 1.59, "kind": "hole localised at the defect"}], "formation_energy_with_fermi_level_at_valence_band_top_eV": {"+1": -0.6, "0": 0.76, "-1": 2.6}, "formation_energy_with_fermi_level_in_mid_gap_eV": 0.76, "growth_for_these_energies": {"favours_the_defect": "most", "chemical_potentials_from_elements_at_0_K_eV": {"Se": -0.25, "As": -0.98}, "in_equilibrium_with": ["solid Na₂S from the Materials Project", "solid Na₃AsS₄ (structure by analogy)", "solid Na₂Se from the Materials Project"]}, "unpaired_electrons": {"+1": 0, "0": 1, "-1": 0}, "capture_of_a_carrier": {"charge_before": 0, "captures": "electron", "zero_phonon_line_eV": 1.59, "relaxation_energy_eV": 0.89, "mean_phonon_energy_meV": 21, "huang_rhys_factor": 42.0, "classical_barrier_to_nonradiative_capture_eV": 0.14, "emission_peak_if_radiative_eV": 0.7, "emission_width_at_300_K_eV": 0.52}}, "structure": {"cell": {"a": 8.533}, "sites": [["Na", "4a", 0.0814, 0.0814, 0.0814], ["Na", "4a", 0.3115, 0.3115, 0.3115], ["Na", "4a", 0.8183, 0.8183, 0.8183], ["As", "4a", 0.5278, 0.5278, 0.5278], ["S", "12b", 0.0016, 0.2245, 0.3948]], "relaxed_in": "r²SCAN", "starting_structure": "a measured one from the Crystallography Open Database"}, "ground_state": {"method": "r²SCAN", "program": "our DFT code", "energy_above_hull_meV_per_atom": 0, "magnetic_order": "none"}, "notes_on_the_results": {"notes": ["Charges from +1 to −3 were calculated, in a supercell of 56 atoms whose images lie 12.1 Å apart. There, at one mean-value k-point, away from Γ, VASP relaxed 14 defect structures with PBEsol, and then, with r²SCAN, the best at each charge that the defect held. A relaxation stops, often at its first step in the second functional, once it is predicted to gain under 4 meV more in the first or 8 meV in the second, and that gain is counted. One that runs out of steps may have up to 50 meV left. The size correction (after Kumagai and Oba) uses a static permittivity of 9.9.", "Aligned by the mean electrostatic potential, HSE06's valence-band top lies 0.34 eV below r²SCAN's, and its conduction-band bottom 0.21 eV above r²SCAN's, whose gap is 2.88 eV with the supercell's settings. Unless it is said below, a deep level stays put while those edges move, so its depth changes by that edge's shift.", "The level (+1/0) isn't settled, since if the localised hole comes out too deep, it comes out too near the valence band. The crossing (+1/−1) doesn't depend on that, and lies 1.60 eV above the valence-band top. At the level (0/−1) the hole is localised on and around one S (one with 6 Na neighbours). Its energy is taken from the orbital that it empties, in the distorted cell with that orbital filled, since r²SCAN would spread it out, and moves with the valence-band top from r²SCAN to HSE06.", "At a charge of +1, it has 3 S at 2.20 Å, where As had 3 S at 2.26 Å. At a charge of −1, it has 2 S at 2.24 Å, where As had 3 S at 2.26 Å (of which 1 S is now 3.69 Å away), and lies 0.9 Å off the site, and one Na atom has moved 0.8 Å towards the defect's site. At a charge of −3, it has 1 S at 2.29 Å and 1 Na at 2.79 Å, where As had 3 S at 2.26 Å (of which 2 S are now 3.01 to 3.70 Å away), and lies 1.1 Å off the site, and one Na atom has moved 1.3 Å towards the defect's site. At a charge of 0 the defect has the localised hole. 42% of its orbital is on one S, with 36% on one Se nearby. The S's 6 bonds to Na, of 2.65 to 2.84 Å, lengthen by between 0.04 and 0.16 Å. The S moves 0.28 Å relative to those neighbours. Of the atoms that hold it, one S and one Se close from 3.69 to 2.97 Å.", "At a charge of 0 the defect can capture an electron from the conduction-band bottom, which frees 1.59 eV. The atoms then move, by 6.0 amu^½ Å in mass-weighted distance, and give 0.89 eV to phonons, so the emission peaks at 0.70 eV. Of that relaxation, 0.25 eV is the correction for the cell's size, mostly for the ions' polarisation beyond it. The motion and its forces are only those within the cell. By the forces that set off that motion, the phonons' mean energy is 21 meV, and so the Huang–Rhys factor is 42. That makes the band 0.32 eV wide at half its height in the cold, and 0.52 eV at 300 K. The two states' parabolas cross 0.14 eV up, which is the classical barrier to capture without light. Any error in HSE06's gap passes into these energies. Stiff modes rule the phonons' mean energy, so the Huang–Rhys factor is a lower bound. The electron is taken from its band's edge, though by this method it first traps itself in this crystal, by 0.75 eV, which would lower the zero-phonon line by as much. In our tests in GaN, this method's emission peaks were 0.15 to 0.9 eV too low.", "At a charge of −3, but for the move of the conduction-band bottom to HSE06's, electrons are bound hardly more deeply than in the perfect crystal, if at all, and may lie on the host. So that charge isn't counted. By this method a hole also traps itself in the perfect crystal, by 0.67 eV, so no more than the rest of its depth binds it to the defect. Whether a charge more negative than −1 is stable isn't known, since that turns on an energy that this method can't give.", "These numbers aren't settled, and are only for information. With the Fermi level at the valence-band top, the formation energy came out at 5.48 eV at a charge of −2 and 8.09 eV at −3. Counted from the valence-band top, the runs put the level (+1/0) at 1.36 eV and the level (−1/−3) at 2.74 eV.", "With the Fermi level less than 0.60 eV above the valence-band top, or less than 0.83 eV below the conduction-band bottom, its energy is below zero, so it would form until it had pushed the Fermi level back.", "The charge 0 is stable by only 0.24 eV, which is within this method's error, so it may not be stable at all. Only the nearest neighbours are listed, so longer bonds may be left out. HSE06 often makes so wide a gap too narrow, by a few tenths of an eV or, in the widest, by over 2 eV, so levels may lie further from one edge or both than is given, and one just inside the true gap may be missed. The edges' error also passes into the formation energies of charged states, and of those with a shallow or localised carrier.", "The remaining notes are on the crystal's structure and ground state.", "Learned potentials relaxed some other structures of this formula and put them higher, and DFT didn't calculate them, so one may still be lower."]}, "run_times": {"this_property": ["Our DFT code, r²SCAN single point (28 atoms, 3×3×3 k-mesh): 9 s on 4 vCPUs (Intel Xeon 6975P-C).", "Our DFT code, HSE06 single point with band energies (28 atoms, 3×3×3 k-mesh, bands at 2 k-points): 3.1 min on 16 vCPUs (Intel Xeon).", "Our DFT code, r²SCAN single point with band energies (28 atoms, 32 k-points, bands at 4 k-points): 14 s on 4 vCPUs (AMD EPYC).", "Our DFT code, r²SCAN DFPT Γ-point phonons, permittivity and Born charges with their ground state (28 atoms, 32 k-points, further k-points of its own for the field's response): 88 s on 16 vCPUs (AMD EPYC).", "pydefect, finite-size charge corrections, 23 runs: 2 to 4 s each on 4 vCPUs, summing to 77 s.", "Its runs, timed or not, include those on the perfect crystal, and any on an element, but not those behind its hull of competing phases."]}}